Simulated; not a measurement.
{"formula": "Tl2AgICl4", "space_group": "P2/m", "property": "electric field gradients and quadrupole couplings", "method": {"name": "r²SCAN+rVV10", "program": "dft", "known_error": "In our tests on 74 crystals, 83 quadrupole couplings of various elements lay typically 10% from the measured ones, and within 25% four times in five, though small ones can be far off."}, "notes": ["The gradients are for atoms at rest. Vzz is the tensor's principal value of largest size. A coupling is the size of eQVzz/h, for the isotope's tabulated quadrupole moment Q (Stone, IAEA, INDC(NDS)-0833, 2021). A site's number counts its element's sites in the structure's order.", "Spin–orbit coupling is left out, which can move the gradients at and beside Tl and I. In our tests it moved some heavy elements' by next to nothing, and Bi's in Bi₂Se₃ by over half.", "We haven't compared a gradient at Tl1 and Tl2 with measurement, so the known error doesn't cover it.", "The remaining notes are on the crystal's structure and ground state.", "r²SCAN+rVV10 puts Cu's and Ag's filled d levels too high, so such a compound's gap is typically 1 to 2 eV too narrow, and can close.", "With spin–orbit coupling a gap in r²SCAN+rVV10 is usually too narrow, so it needn't be nearer the real one than the gap without."], "caution": "The crystal's structure or ground state is in some doubt; see the notes after the results.", "values": {"sites": {"Tl1": {"Vzz_1e21_V_per_m2": 2.62, "asymmetry": 0.66}, "Tl2": {"Vzz_1e21_V_per_m2": -5.68, "asymmetry": 0.01}, "Ag": {"Vzz_1e21_V_per_m2": -17.9, "asymmetry": 0.09}, "I": {"Vzz_1e21_V_per_m2": 175, "asymmetry": 0.03, "isotope": "127I", "quadrupole_coupling_size_MHz": 2919, "highest_NQR_line_MHz": 876}, "Cl1": {"Vzz_1e21_V_per_m2": 21.9, "asymmetry": 0.01, "Vzz_axis": "towards a neighbouring I", "isotope": "35Cl", "quadrupole_coupling_size_MHz": 43.2, "highest_NQR_line_MHz": 21.6}, "Cl2": {"Vzz_1e21_V_per_m2": 11.3, "asymmetry": 0.01, "Vzz_axis": "towards a neighbouring Ag", "isotope": "35Cl", "quadrupole_coupling_size_MHz": 22.3, "highest_NQR_line_MHz": 11.2}}}, "structure": {"cell": {"a": 4.935, "b": 5.75, "c": 8.421, "beta": 111.19}, "sites": [["Tl", "1a", 0, 0, 0], ["Tl", "1f", 0, 0.5, 0.5], ["Ag", "1e", 0.5, 0.5, 0], ["I", "1g", 0.5, 0, 0.5], ["Cl", "2m", -0.3024, 0, 0.2572], ["Cl", "2n", -0.2612, 0.5, 0.7989]], "relaxed_in": "r²SCAN+rVV10", "starting_structure": "a calculated one from the Alexandria database"}, "ground_state": {"method": "r²SCAN+rVV10", "program": "dft", "energy_above_hull_meV_per_atom": 91, "magnetic_order": "none"}, "notes_on_the_results": {"notes": ["By Löwdin's projections, Cl1's p orbital along the axis of Vzz holds 1.54 electrons, and the two across it 1.91 each on average; Cl2's p orbital along the axis of Vzz holds 1.74 electrons, and the two across it 1.89 each on average. These counts move charge from anions to cations, so they compare only between sites with like neighbours, and to about 0.03 electron. In our tests such counts followed large changes of a gradient, but not always those of about 10%.", "The remaining notes are on the crystal's structure and ground state.", "The crystal's relaxation moved far from the starting structure."]}, "run_times": {"this_property": ["r²SCAN+rVV10 single point with electric field gradients (8 atoms, 200 k-points): 34 s on 4 vCPUs (Intel Xeon).", "r²SCAN+rVV10 single point (8 atoms, 200 k-points): 37 s on 4 vCPUs (Intel Xeon).", "Together these used 4.7 vCPU-minutes."]}}